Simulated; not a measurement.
{"formula": "MgCoGa", "space_group": "Pmmm", "property": "relaxed structure and formation energy", "method": {"name": "r²SCAN", "program": "dft", "known_error": "On magnetic metals in our tests, it missed measured formation enthalpies by 0.08 eV per atom and volumes by 2% on average. Its competing phases and elements may have used any of our builds. Put on one zero, their energies agreed within 0.13 meV per atom in nine of ten, but about one magnetic run in fifty ended in another state."}, "notes": ["A learned potential took the relaxation's first steps, and DFT finished it. No distortion of lower symmetry was looked for, except any that an order of spins or orbitals brings, so the crystal may be unstable against one.", "The hull is built from a list of measured and predicted phases of these elements, in the same method. Most of those were relaxed by a learned potential and then loosely by DFT, which in a few left the potential's cell as it was.", "In our tests the cohesive energies of 22 transition metals missed by 0.4 eV per atom on average, and a compound carries its elements' errors in proportion.", "The formation energy is relative to hcp Mg, ferromagnetic fcc Co (lower in r²SCAN than its usual form) and α-Ga.", "r²SCAN puts the magnetic metals Cr, Fe and Co too low in energy beside many of their compounds, so one that has been made can seem unstable, most of all where that element is among its competing phases. In our tests, the formation energies of CoSb, Co₂P, Zr₂Co, HfCo₂, FeGe, FeSi and Cr₃Si lay about 0.1 to 0.2 eV per atom above measured ones, but those of Pt's alloys with Cr or Fe (CrPt₃, FePt, FePt₃ and Fe₃Pt) lay about as far below.", "r²SCAN can give a metal moments that are too large, or that the real one lacks, and can choose the wrong order."], "caution": "Some of these results are doubtful; see the notes after them.", "structure": {"cell": {"a": 2.776, "b": 3.92, "c": 4.528}, "sites": [["Mg", "1a", 0, 0, 0], ["Co", "1d", 0.5, 0, 0.5], ["Ga", "1g", 0, 0.5, 0.5]], "relaxed_in": "r²SCAN", "before_relaxation": {"source": "a calculated one from the Alexandria database", "space_group": "Pmmm", "cell": {"a": 2.765, "b": 3.983, "c": 4.509}, "sites": [["Mg", "1a", 0, 0, 0], ["Co", "1d", 0.5, 0, 0.5], ["Ga", "1g", 0, 0.5, 0.5]]}}, "values": {"formation_energy_eV_per_atom": -0.105, "energy_above_hull_meV_per_atom": 92, "cohesive_energy_eV_per_atom": 3.2, "band_gap_eV": 0.0, "states_at_fermi_level_per_eV_per_atom": 0.019, "unenhanced_sommerfeld_coefficient_mJ_per_K2_per_mol_of_atoms": 0.04, "density_g_per_cm3": 5.15, "volume_Å3_per_atom": 16.43, "magnetic_order": "antiferromagnetic", "kind_of_order_is_decided_in_this_method": true, "net_moment_μB_per_formula_unit": 0.0, "dimensions_of_bonding": 3, "is_polar": false, "nearest_neighbours_Å": {"Co–Ga": 2.4, "Mg–Co": 2.66}, "neighbours": {"Mg": "4 Co at 2.66 Å, 2 Mg at 2.78 Å and 4 Ga at 2.99 Å", "Co": "4 Ga at 2.40 Å, 4 Mg at 2.66 Å and 2 Co at 2.78 Å", "Ga": "4 Co at 2.40 Å, 2 Ga at 2.78 Å and 4 Mg at 2.99 Å"}, "lowest_mixture_of_other_formulas": [{"formula": "Mg3Co4Ga2", "space_group": "C2/m", "share_of_atoms": 0.536, "formation_energy_eV_per_atom": -0.159, "structure_is_from": "our own calculations"}, {"formula": "MgCoGa2", "space_group": "P2_1/c", "share_of_atoms": 0.381, "formation_energy_eV_per_atom": -0.219, "structure_is_from": "OQMD"}, {"formula": "Mg5Ga2", "space_group": "Ibam", "share_of_atoms": 0.083, "formation_energy_eV_per_atom": -0.142, "structure_is_from": "the Materials Project"}], "energy_above_that_mixture_meV_per_atom": 75}, "notes_on_the_results": {"notes": ["The states at the Fermi level are averaged over about 0.1 eV. The mesh of k-points doesn't resolve so few, so they and the Sommerfeld coefficient are only rough.", "The crystal lies 92 meV per atom above another structure of this formula, one from OQMD in space group Imma. That structure has a formation energy of −0.197 eV per atom and 14.6 Å³ per atom, and is listed with 6 atoms in its primitive cell. On its own mesh of k-points, that structure's gap is zero in r²SCAN.", "It has no gap, as the valence and conduction bands overlap, by at least 0.04 eV."]}, "run_times": {"relaxation_and_ground_state": ["The learned potential PET-OMat, first guess at the structure, which DFT may not use (3 atoms): 7 s on 4 vCPUs (AMD EPYC).", "r²SCAN single point, 15 runs: from 5 s (3 atoms, 720 k-points, light settings) to 22 s (12 atoms, 189 k-points, spin-polarised, light settings) on 4 vCPUs (Intel Xeon), summing to 2.6 min.", "r²SCAN single point (6 atoms, 10×10×10 k-mesh, spin-polarised): 4 s on 16 vCPUs (AMD EPYC).", "r²SCAN relaxation, 2 runs (3 atoms, 756 k-points): 9 s (5 steps) and 10 s (6 steps) on 4 vCPUs (Intel Xeon).", "r²SCAN relaxation, 4 runs: from 7 s (6 atoms, 400 k-points, spin-polarised, 4 steps) to 16 s (6 atoms, 8×8×8 k-mesh, spin-polarised, 6 steps) on 16 vCPUs, summing to 49 s.", "r²SCAN single point with band energies, 5 runs (6 atoms, 10×10×10 k-mesh, spin-polarised): from 7 s (bands at 17 k-points) to 23 s (bands at 678 k-points) on 16 vCPUs (Intel Xeon), summing to 84 s.", "Together these used 49 vCPU-minutes."]}}